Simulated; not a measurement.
{"formula": "Sr3Ge2B6O16", "space_group": "P-1", "property": "point defect", "of": {"defect": "B on Ge's site"}, "method": {"name": "r²SCAN supercell at one k-point, searched from several starting structures in PBEsol, corrected for its size, and set against HSE06's band edges", "program": "VASP 6.6.1, with our DFT code for the band edges and the permittivity, and pydefect 0.10.1 for the correction", "known_error": "This sort of defect wasn't checked systematically, but donors' levels deeper than 0.1 eV were 0.4 eV from measured ones on average, and anion vacancies' 0.6 eV, and localised holes were up to 0.8 eV too deep; formation energies were 0.5 eV off for Schottky and Frenkel pairs, nearly all in halides, and a like calculation of neutral oxygen vacancies was 0.8 eV off."}, "notes": ["Charges from +1 to −1 were calculated, in a supercell of 108 atoms whose images lie 10.2 Å apart. There, at one mean-value k-point, away from Γ, VASP relaxed ten defect structures with PBEsol, and then, with r²SCAN, the best at each charge that the defect held. A relaxation stops, often at its first step in the second functional, once it is predicted to gain under 4 meV more in the first or 8 meV in the second, and that gain is counted. One that runs out of steps may have up to 50 meV left. The size correction (after Kumagai and Oba) uses a static permittivity of 7.4 to 9.2 by axis.", "The remaining notes are on the crystal's structure and ground state.", "The gap in r²SCAN is typically 20 to 30% too narrow, by our tests."], "caution": "Some of these results are doubtful; see the notes after them.", "structure": {"cell": {"a": 5.005, "b": 7.343, "c": 8.483, "alpha": 76.49, "beta": 77.2, "gamma": 89.74}, "sites": [["Sr", "1a", 0, 0, 0], ["Sr", "2i", 0.0967, 0.593, 0.7575], ["Ge", "2i", 0.2991, 0.1856, 0.553], ["B", "2i", 0.2707, 0.7422, 0.3042], ["B", "2i", 0.46, 0.3117, 0.9606], ["B", "2i", 0.4611, 0.0903, 0.2409], ["O", "2i", 0.0293, 0.3074, 0.6406], ["O", "2i", 0.1869, 0.3216, 0.9883], ["O", "2i", 0.266, 0.1827, 0.3535], ["O", "2i", 0.2935, 0.9639, 0.6885], ["O", "2i", 0.3312, 0.9347, 0.2043], ["O", "2i", 0.3748, 0.6112, 0.1974], ["O", "2i", 0.3871, 0.704, 0.454], ["O", "2i", 0.409, 0.7719, 0.9147]], "relaxed_in": "r²SCAN", "starting_structure": "a measured one from the Crystallography Open Database"}, "values": {"host_band_gap_eV": 6.61, "stable_charges": [0, -1], "further_charges_may_be_stable": true, "transition_levels": [{"charges": "0/-1", "above_valence_band_eV": 2.01, "below_conduction_band_eV": 4.6, "kind": "hole localised at the defect"}], "formation_energy_with_fermi_level_at_valence_band_top_eV": {"+1": 1.52, "0": 1.24, "-1": 3.24}, "formation_energy_with_fermi_level_in_mid_gap_eV": -0.06, "growth_for_these_energies": {"favours_the_defect": "most", "chemical_potentials_from_elements_at_0_K_eV": {"B": -5.08, "Ge": -3.53}, "in_equilibrium_with": ["O₂ gas at 1000 K and 1 bar", "solid SrB₄O₇ from the Materials Project", "solid SrB₂O₄ from the Materials Project"]}, "opposite_growth": {"chemical_potentials_from_elements_at_0_K_eV": {"B": -2.61, "Ge": 0.0}, "in_equilibrium_with": ["elemental Ge", "solid SrGeO₃ from the Materials Project", "solid SrGe₄O₉ from the Materials Project"], "adds_to_formation_energy_eV": 1.06}, "unpaired_electrons": {"0": 1, "-1": 0}, "capture_of_a_carrier": {"charge_before": 0, "captures": "electron", "zero_phonon_line_eV": 4.6, "relaxation_energy_eV": 1.58, "mean_phonon_energy_meV": 100, "huang_rhys_factor": 15.9, "classical_barrier_to_nonradiative_capture_eV": 1.44, "emission_peak_if_radiative_eV": 3.02, "emission_width_at_300_K_eV": 0.96}}, "ground_state": {"method": "r²SCAN", "program": "our DFT code", "energy_above_hull_meV_per_atom": 0, "magnetic_order": "none"}, "notes_on_the_results": {"notes": ["Aligned by the mean electrostatic potential, HSE06's valence-band top lies 0.87 eV below r²SCAN's, and its conduction-band bottom 0.36 eV above r²SCAN's, whose gap is 5.38 eV with the supercell's settings. Unless it is said below, a deep level stays put while those edges move, so its depth changes by that edge's shift.", "At the level (0/−1) the hole is localised on a single O (one with 2 B and 2 Sr neighbours). Its energy is taken from the orbital that it empties, in the distorted cell with that orbital filled, since r²SCAN would spread it out, and moves with the valence-band top from r²SCAN to HSE06. It isn't known whether the defect can turn positive, since no starting structure put a second hole into the first one's distortion.", "At a charge of −1, it has 4 O at 1.51 Å, where Ge had 4 O at 1.75 Å. At a charge of 0 the defect has the localised hole. 79% of its orbital is on one O, with 9% on another O nearby. The first O's 2 bonds to B, of 1.45 to 1.50 Å, lengthen by between 0.09 and 0.21 Å, and its 2 bonds to Sr, of 2.63 to 3.25 Å, lengthen by between 0.09 and 0.20 Å.", "At a charge of +1 it or the atoms near it can rearrange, but the best such structure that was found misses being stable by 0.29 eV where it comes nearest: it has 3 O at 1.39 Å, where Ge had 4 O at 1.75 Å (of which 1 O is now 2.63 Å away), and lies 0.6 Å off the site, and one O atom has moved 1.2 Å off its site, and two O have formed a bond of 1.52 Å.", "At a charge of 0 the defect can capture an electron from the conduction-band bottom, which frees 4.60 eV. The atoms then move, by 3.0 amu^½ Å in mass-weighted distance, and give 1.58 eV to phonons, so the emission peaks at 3.02 eV. Of that relaxation, 0.43 eV is the correction for the cell's size, mostly for the ions' polarisation beyond it. The motion and its forces are only those within the cell. By the forces that set off that motion, the phonons' mean energy is 100 meV, and so the Huang–Rhys factor is 16. That makes the band 0.94 eV wide at half its height in the cold, and 0.96 eV at 300 K. The two states' parabolas cross 1.4 eV up, which is the classical barrier to capture without light. Any error in HSE06's gap passes into these energies. Stiff modes rule the phonons' mean energy, so the Huang–Rhys factor is a lower bound. The electron is taken from its band's edge, though by this method it first traps itself in this crystal, by 1.33 eV, which would lower the zero-phonon line by as much. In our tests in GaN, this method's emission peaks were 0.15 to 0.9 eV too low.", "By this method a hole also traps itself in the perfect crystal, by 1.06 eV, so no more than the rest of its depth binds it to the defect.", "O₂ is taken as no richer than at 1000 K and 1 bar, and all else is at 0 K. With the Fermi level less than 3.36 eV below the conduction-band bottom its energy is below zero, so it would form until it had pushed the Fermi level back.", "Only the nearest neighbours are listed, so longer bonds may be left out. HSE06 often makes so wide a gap too narrow, by a few tenths of an eV or, in the widest, by over 2 eV, so levels may lie further from one edge or both than is given, and one just inside the true gap may be missed. The edges' error also passes into the formation energies of charged states, and of those with a shallow or localised carrier."]}, "run_times": {"this_property": ["Our DFT code, r²SCAN single point (27 atoms, 36 k-points): 20 s on 4 vCPUs (Intel Xeon).", "Our DFT code, HSE06 single point with band energies (27 atoms, 24 k-points, bands at 1 k-point): 2.9 min on 16 vCPUs (Intel Xeon).", "Our DFT code, r²SCAN single point with band energies (27 atoms, 72 k-points, bands at 4 k-points): 16 s on 16 vCPUs (Intel Xeon).", "Our DFT code, r²SCAN DFPT Γ-point phonons, permittivity and Born charges with their ground state (27 atoms, 36 k-points, further k-points of its own for the field's response): 73 s on 16 vCPUs (AMD EPYC).", "pydefect, finite-size charge corrections, 18 runs: 2 to 7 s each on 4 vCPUs, summing to 67 s.", "Its runs, timed or not, include those on the perfect crystal, and any on an element, but not those behind its hull of competing phases."]}}